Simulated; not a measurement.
{"formula": "RhP3", "space_group": "Im-3", "property": "shifts of the vibrations at Γ with pressure", "method": {"name": "harmonic modes at Γ, from force constants by perturbation theory in r²SCAN, in cells with 2% less and more volume, with the shape and atoms relaxed", "program": "The DFT code, with our own scripts for the modes and their slopes", "known_error": "In our only test on a metal, Sb, the slope was nearly twice the measured one, while in 14 insulators without moments, half of 62 measured slopes, all under 10 cm⁻¹ per GPa, were met within 0.4."}, "notes": ["A Grüneisen parameter is −d ln ν/d ln V, and a slope is that times the frequency over the bulk modulus, both at zero pressure and 0 K.", "In our tests on 20 non-magnetic metals in r²SCAN, 1.5 times the k-points along each axis changed the highest line's Grüneisen parameter by 3% or less in 18, and by 10 and 14% in the other two.", "In our tests, two codes' Grüneisen parameters differed by up to 0.15 for lines above 170 cm⁻¹, and mostly by up to 0.4 for those from 90 to 150, and none under 90 was compared.", "The k-points can move a metal's low modes far: in our tests a denser mesh raised one by half in one metal, and made a large imaginary one real in another."], "caution": "Some of these results are doubtful; see the notes after them.", "values": {"highest_mode_slope_cm-1_per_GPa": 3.6, "highest_mode_gruneisen_parameter": 1.23, "least_gruneisen_parameter_of_modes_from_50_cm-1": -0.06, "modes": [{"frequency_cm-1": 179, "symmetry": "Au", "allowed_in": "neither Raman nor infrared", "gruneisen_parameter": 0.22, "slope_cm-1_per_GPa": 0.2, "kinetic_energy_and_motion": "Rh 88%"}, {"frequency_cm-1": 188, "symmetry": "Eu", "allowed_in": "neither Raman nor infrared", "gruneisen_parameter": 1.4, "slope_cm-1_per_GPa": 1.6, "kinetic_energy_and_motion": "Rh 91%"}, {"frequency_cm-1": 205, "symmetry": "Tu", "allowed_in": "infrared", "gruneisen_parameter": 0.34, "slope_cm-1_per_GPa": 0.4, "kinetic_energy_and_motion": "P 55%, Rh 45%"}, {"frequency_cm-1": 210, "symmetry": "Tu", "allowed_in": "infrared", "gruneisen_parameter": 1.05, "slope_cm-1_per_GPa": 1.4, "kinetic_energy_and_motion": "Rh 77%, P 23%"}, {"frequency_cm-1": 225, "symmetry": "Tg", "allowed_in": "Raman", "gruneisen_parameter": -0.06, "slope_cm-1_per_GPa": -0.1, "kinetic_energy_and_motion": "P 100%"}, {"frequency_cm-1": 238, "symmetry": "Tu", "allowed_in": "infrared", "gruneisen_parameter": 1.92, "slope_cm-1_per_GPa": 2.8, "kinetic_energy_and_motion": "Rh 56%, P 44%"}, {"frequency_cm-1": 285, "symmetry": "Tu", "allowed_in": "infrared", "gruneisen_parameter": 1.36, "slope_cm-1_per_GPa": 2.4, "kinetic_energy_and_motion": "P 69%, Rh 31%"}, {"frequency_cm-1": 313, "symmetry": "Tg", "allowed_in": "Raman", "gruneisen_parameter": 0.96, "slope_cm-1_per_GPa": 1.9, "kinetic_energy_and_motion": "P 100%"}, {"frequency_cm-1": 347, "symmetry": "Tu", "allowed_in": "infrared", "gruneisen_parameter": 2.3, "slope_cm-1_per_GPa": 4.9, "kinetic_energy_and_motion": "P 69%, Rh 31%; stretches Rh–P"}, {"frequency_cm-1": 368, "symmetry": "Eg", "allowed_in": "Raman", "gruneisen_parameter": 1.54, "slope_cm-1_per_GPa": 3.5, "kinetic_energy_and_motion": "P 100%; stretches P–P"}, {"frequency_cm-1": 369, "symmetry": "Tg", "allowed_in": "Raman", "gruneisen_parameter": 1.5, "slope_cm-1_per_GPa": 3.4, "kinetic_energy_and_motion": "P 100%; stretches Rh–P"}, {"frequency_cm-1": 384, "symmetry": "Ag", "allowed_in": "Raman", "gruneisen_parameter": 1.44, "slope_cm-1_per_GPa": 3.4, "kinetic_energy_and_motion": "P 100%; stretches P–P"}, {"frequency_cm-1": 392, "symmetry": "Au", "allowed_in": "neither Raman nor infrared", "gruneisen_parameter": 1.32, "slope_cm-1_per_GPa": 3.2, "kinetic_energy_and_motion": "P 88%; stretches Rh–P"}, {"frequency_cm-1": 404, "symmetry": "Tu", "allowed_in": "infrared", "gruneisen_parameter": 1.22, "slope_cm-1_per_GPa": 3.0, "kinetic_energy_and_motion": "P 95%; stretches P–P"}, {"frequency_cm-1": 415, "symmetry": "Eu", "allowed_in": "neither Raman nor infrared", "gruneisen_parameter": 1.21, "slope_cm-1_per_GPa": 3.1, "kinetic_energy_and_motion": "P 91%; stretches Rh–P"}, {"frequency_cm-1": 425, "symmetry": "Tg", "allowed_in": "Raman", "gruneisen_parameter": 1.41, "slope_cm-1_per_GPa": 3.7, "kinetic_energy_and_motion": "P 100%; stretches Rh–P"}, {"frequency_cm-1": 451, "symmetry": "Ag", "allowed_in": "Raman", "gruneisen_parameter": 1.53, "slope_cm-1_per_GPa": 4.2, "kinetic_energy_and_motion": "P 100%; stretches P–P"}, {"frequency_cm-1": 467, "symmetry": "Eg", "allowed_in": "Raman", "gruneisen_parameter": 1.52, "slope_cm-1_per_GPa": 4.4, "kinetic_energy_and_motion": "P 100%; stretches P–P"}, {"frequency_cm-1": 478, "symmetry": "Tu", "allowed_in": "infrared", "gruneisen_parameter": 1.23, "slope_cm-1_per_GPa": 3.6, "kinetic_energy_and_motion": "P 98%; stretches P–P"}], "bulk_modulus_GPa": 162}, "structure": {"cell": {"a": 8.026}, "sites": [["Rh", "8c", 0.25, 0.25, 0.25], ["P", "24g", 0, 0.1396, 0.355]], "relaxed_in": "r²SCAN", "starting_structure": "a calculated one from the Materials Project"}, "ground_state": {"method": "r²SCAN", "program": "dft", "energy_above_hull_meV_per_atom": 0, "magnetic_order": "none"}, "notes_on_the_results": {"notes": ["If it's really a metal, free electrons largely hide the infrared lines.", "A separate calculation of its harmonic spectrum, by frozen waves, found no imaginary mode at its own wavevectors.", "The remaining notes are on the crystal's structure and ground state.", "The ground state's bands, in r²SCAN, touch or overlap only slightly, and that functional can close a real gap."]}, "run_times": {"this_property": ["r²SCAN relaxation in a fixed cell, 3 runs (16 atoms, 7×7×7 k-mesh, 2 steps): 10 to 19 s each on 16 vCPUs, summing to 40 s.", "r²SCAN DFPT Γ-point phonons with their ground state, 3 runs (16 atoms, 7×7×7 k-mesh): 10 to 12 min each on 16 vCPUs (AMD EPYC), summing to 34 min.", "Together these used 9.2 vCPU-hours."]}}